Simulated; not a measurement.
{"molecule": "TiCp(NH2)3", "what": "The cross section and rate for the ionisation of triamido(cyclopentadienyl)titanium by electrons, with its polarisability, in the gas", "formula": "C5H11N3Ti", "ligands": {"Cp": "cyclopentadienyl", "NH2": "amido"}, "about": "Each species is calculated as one molecule in vacuum, in its lowest form found. Molecules are chosen to fill series, and some have never been made.", "series": ["The ions of MCp(NH2)3, in the gas", "The ions of Ti(NH2)3X, in the gas", "The ions of TiCpX3, in the gas", "The ions of TiCp(NH2)ₙ, in the gas"], "method": {"structure": "The lowest form found of the neutral, a singlet, from starts that the learned potential OrbMol-v2 proposed. It was relaxed in ωB97X-D3(BJ), in PySCF.", "cross_section": "The binary-encounter-Bethe (BEB) model of Kim and Rudd (Phys. Rev. A 50, 3954), a formula with no fitted constant, on the binding and kinetic energies of Hartree–Fock orbitals from PySCF 2.15.1. Those are in def2-TZVP. The level with the largest share (75%) of the orbital that ωB97X-D3(BJ)'s ion lacks is moved to ωB97M-V's vertical ionisation energy, as is any that lies above that, and the others keep Hartree–Fock's energies, which are often too deep. The rates depend strongly on those levels, so they're rougher than the peak. It's the total over all the ions that a collision gives, but leaves out excitation followed by autoionisation. Orbitals of like energies are listed together. Atoms beyond Ne have that basis uncontracted, and SBKJC core potentials, after Huo and Kim (Chem. Phys. Lett. 319, 576). Ionisation from those cores is left out.", "on_G₀W₀'s_levels": "The same sum, on ωB97X-D3(BJ)'s orbitals in that basis, with their binding energies from PySCF's G₀W₀ (density-fitted, by analytic continuation), and with no level moved. Each estimates a band of the photoelectron spectrum, without spin–orbit coupling, though beyond about 20 eV a real band often breaks up into satellites. Levels that DFT puts deeper than 40 eV only keep DFT's energies, and are marked so. A level's make-up is Löwdin's, in the free atoms' orbitals.", "dipole_and_polarisability": "ωB97M-V without its VV10 term, in PySCF, with all electrons in x2c-TZVPPall and diffuse functions. The polarisability is the electronic part alone, from the dipole in small static fields."}, "checks_against_measurements": ["On 1 measured peak cross section of a transition metal's compound, BEB on Hartree–Fock's levels is off by 0.30 Å² (2.0%), but that is too few to judge. BEB on G₀W₀'s levels is off by 9.7%.", "The rates, and the cross sections away from the peak, aren't checked.", "On 23 measured first photoelectron bands of transition metals' compounds (mostly closed shells), G₀W₀ is off by a mean of 0.25 eV (2.6%) and at most 0.7 eV, which passes the limit of 5% that was set beforehand. Their deeper levels aren't checked.", "On 16 measured polarisabilities (of hydrides, halides, three metallocenes and OsO4), ωB97M-V is off by a mean of 0.31 Å³ (3.6%), which passes the limit of 6% that was set beforehand, as do its trends. It had no case like this one, so this counts as unchecked."], "vertical_ionisation_energy_eV": {"ωB97M-V": 8.38, "PBE0-D3(BJ)": 8.06, "r²SCAN-D4": 7.9, "B2GP-PLYP-D3(BJ)": 8.31}, "Hartree–Fock_orbitals_[binding_eV,kinetic_eV,electrons]": [[9.0, 36.9, 2, "moved to the ionisation energy"], [9.2, 35.7, 2], [9.8, 39.2, 2], [10.3, 35.6, 2], [10.8, 39.5, 2], [13.5, 40.6, 2], [13.8, 49.4, 4], [14.6, 36.9, 4], [15.3, 34.4, 4], [15.4, 28.8, 2], [16.4, 35.7, 2], [16.9, 34.5, 4], [19.5, 26.0, 2], [20.4, 35.8, 4], [26.5, 41.5, 4], [29.1, 50.6, 6], [32.3, 38.5, 2], [51.5, 66.3, 6], [81.9, 37.7, 2], [305.9, 435.9, 10], [421.8, 601.9, 6]], "BEB_cross_section_Å²": {"10 eV": 0.439, "12 eV": 1.68, "15 eV": 3.75, "20 eV": 8.23, "30 eV": 14.9, "50 eV": 20.6, "70 eV": 22.0, "100 eV": 21.5, "200 eV": 17.3, "500 eV": 10.3, "1000 eV": 6.25}, "its_peak": {"eV": 76, "Å²": 22.0}, "BEB_rate_coefficient_for_Maxwellian_electrons_m³_per_s": {"kT = 2 eV": {"value": 8.1e-16, "with_the_methods'_highest_and_lowest_ionisation_energies": [8.1e-16, 9.3e-16]}, "kT = 3 eV": {"value": 5.5e-15, "with_the_methods'_highest_and_lowest_ionisation_energies": [5.5e-15, 6e-15]}, "kT = 5 eV": {"value": 3.2e-14, "with_the_methods'_highest_and_lowest_ionisation_energies": [3.2e-14, 3.3e-14]}, "kT = 10 eV": {"value": 1.5e-13, "with_the_methods'_highest_and_lowest_ionisation_energies": [1.5e-13, 1.6e-13]}}, "on_G₀W₀'s_levels": {"G₀W₀_levels_[binding_eV,kinetic_eV,electrons,make-up]": [[8.5, 43.5, 4, "66% N 2p, 21% C 2p"], [9.0, 35.9, 2, "76% C 2p"], [9.4, 34.6, 2, "47% N 2p, 47% C 2p"], [9.6, 43.3, 2, "70% N 2p, 22% Ti 3d"], [12.0, 44.5, 2, "62% N 2p"], [12.1, 53.2, 4, "64% N 2p"], [13.2, 37.4, 4, "76% C 2p"], [13.6, 28.4, 2, "72% C 2p"], [13.8, 35.5, 4, "68% C 2p, 27% H 1s"], [15.4, 35.9, 4, "62% N 2p, 32% H 1s"], [15.6, 35.6, 2, "63% N 2p, 31% H 1s"], [17.6, 26.4, 2, "55% C 2p, 30% H 1s"], [18.0, 36.5, 4, "48% C 2p, 25% C 2s"], [22.5, 42.3, 4, "55% C 2s, 29% C 2p"], [25.0, 51.4, 6, "61% N 2s, 30% H 1s"], [27.0, 39.3, 2, "62% C 2s, 24% C 2p"], [43.9, 65.1, 6, "97% Ti 3p", "DFT's"], [69.2, 37.0, 2, "95% Ti 3s", "DFT's"], [279.8, 435.4, 10, "99% C 1s", "DFT's"], [390.7, 601.4, 6, "100% N 1s", "DFT's"]], "BEB_cross_section_Å²": {"10 eV": 0.792, "12 eV": 2.31, "15 eV": 5.32, "20 eV": 10.8, "30 eV": 18.3, "50 eV": 24.4, "70 eV": 25.7, "100 eV": 24.9, "200 eV": 19.8, "500 eV": 11.6, "1000 eV": 7.07}, "its_peak": {"eV": 73, "Å²": 25.7}, "BEB_rate_coefficient_for_Maxwellian_electrons_m³_per_s": {"kT = 2 eV": 1.2e-15, "kT = 3 eV": 7.6e-15, "kT = 5 eV": 4.2e-14, "kT = 10 eV": 1.9e-13}, "agreement": "Its first level, at 8.41 eV, is within 1% of ωB97M-V's vertical ionisation energy. Its peak is 17% above that on Hartree–Fock's levels, and its rate at kT = 3 eV is 38% above theirs."}, "in_ωB97M-V": {"dipole_moment_D": 0.17, "mean_polarisability_Å³": 17.6}, "atoms_in_ωB97X-D3(BJ)_Å": "Ti 0.000 0.000 0.000; C 0.006 1.719 1.615; C 1.344 1.305 1.400; C 1.692 1.640 0.068; C 0.574 2.275 -0.533; C -0.465 2.323 0.421; H -0.570 1.570 2.527; H 1.976 0.782 2.115; H 2.641 1.418 -0.420; H 0.512 2.625 -1.563; H -1.467 2.717 0.252; N 0.475 -0.348 -1.813; H 0.875 0.256 -2.514; H 0.206 -1.231 -2.229; N -1.861 -0.240 0.340; H -2.561 0.414 0.652; H -2.297 -1.115 0.075; N 0.596 -1.660 0.726; H 1.458 -2.115 0.456; H 0.246 -2.057 1.588", "run_times": ["ωB97X-D3(BJ) relaxations of a neutral species, with its vibrations, and its single points in four functionals and with spin–orbit coupling, and its ions at that structure, its Hartree–Fock orbitals and its dipole in small fields, in PySCF (20 atoms): 1,549 s on 8 vCPUs (AMD EPYC).", "ωB97X-D3(BJ) single points of a neutral and its cation, with the neutral's Hartree–Fock orbitals and G0W0 levels, in PySCF (20 atoms): 207 s on 8 vCPUs (Intel Xeon)."]}